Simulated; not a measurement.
{"series": "Crystals of M(acac)(OEt)4 (acac is CC(=O)C=C(C)[O-]; OEt is CC[O-])", "what_changes": "the metal M, or the crystal's form", "about": "These values are gathered from the members' own records, and the series may have further members that aren't given here. A pair of members is compared in the methods that have both. The methods disagree on it if two put it in opposite orders, each by more than any stated margin, and it's otherwise too close to tell if one is within that margin. Signs are counted likewise. A percentage is null where the mean size is within the margin. Agreement between methods doesn't show that they're right.", "quantities": [{"quantity": "the static energy of sublimation, in kJ/mol", "methods_and_checks": ["Plane-wave PAW DFT in VASP 6.6.1, at 520 eV, without spin–orbit coupling. rev-vdW-DF2 relaxed the crystal, with its cell and in its starting symmetry unless a mode at Γ proved clearly unstable, and the free molecule. r²SCAN-D4, r²SCAN+rVV10 and, in all but the dearest crystals, PBE0-D4 are single points on those structures. The compound is taken to stay this crystal and to evaporate whole: melting, other crystal forms, the loss of a ligand and decomposition weren't calculated, so a value doesn't show that it can be sublimed. In a check against measurements, rev-vdW-DF2 met our marks for enthalpies and temperatures, but missed our mark for changes between like compounds. They're mostly halides, carbonyls, cyclopentadienyls and β-diketonates, with no amide or alkoxide. Some vibrations, single points and gases' shapes were redone after its first scores. On 69 measured crystals the enthalpy's mean error was 13% in rev-vdW-DF2, 13% in r²SCAN-D4, 19% in r²SCAN+rVV10 and 11% in PBE0-D4, with biases of +8%, +3%, +17% and +3%. Part of that is the measurements', as two of one compound differ by 13% on average, in the 39 that have several. In rev-vdW-DF2 the change between 92 like pairs was off by 14 kJ/mol (81% of its mean size), with the right sign in 40 of the 53 changes of 10 kJ/mol or more. On 29, the kelvins at which a measured pressure is reached were off by 8%, 12%, 8% and 12%, in that order of methods, and the pressures by a mean 1.0, 1.6, 1.0 and 1.7 powers of ten. For the 16 metal-organics, hypothetical packings included, log10 of the calculated pressure over the measured one averaged +1.2, +1.9, +0.1 and +2.4, and 9 M(acac)3's entropies of sublimation were 12 to 20% too high, which r²SCAN+rVV10's high enthalpies offset. Hypothetical packings were off by 24% in 25 enthalpies and 15% in 6 temperatures, in rev-vdW-DF2. The worst temperature, ZrBr4's, was off by -44%."], "members": [{"member": "Nb(acac)(OEt)4 in P2_1/c, hypothetical, packed as its analogue in COD 7204695", "rev-vdW-DF2": 131.0, "r²SCAN-D4": 119.5, "r²SCAN+rVV10": 137.9, "PBE0-D4": 110.3}, {"member": "Ta(acac)(OEt)4 in P2_1/c, COD 7204695", "rev-vdW-DF2": 132.2, "r²SCAN-D4": 119.7, "r²SCAN+rVV10": 139.2, "PBE0-D4": 110.6}], "agreement": {"margin": 2.0, "all methods": {"on_each_member's_sign": {"agree": 2, "disagree": 0}, "on_each_pair's_order": {"agree": 0, "disagree": 0, "too_close_to_tell": 1}}, "r²SCAN-D4 against rev-vdW-DF2": {"on_each_member's_sign": {"agree": 2, "disagree": 0}, "on_each_pair's_order": {"agree": 0, "disagree": 0, "too_close_to_tell": 1}, "mean_difference": -12.0, "mean_absolute_difference_as_percent_of_the_mean_size": 9.1, "mean_absolute_difference_in_changes_between_members_as_percent_of_their_mean_size": null}, "r²SCAN+rVV10 against rev-vdW-DF2": {"on_each_member's_sign": {"agree": 2, "disagree": 0}, "on_each_pair's_order": {"agree": 0, "disagree": 0, "too_close_to_tell": 1}, "mean_difference": 6.95, "mean_absolute_difference_as_percent_of_the_mean_size": 5.3, "mean_absolute_difference_in_changes_between_members_as_percent_of_their_mean_size": null}, "PBE0-D4 against rev-vdW-DF2": {"on_each_member's_sign": {"agree": 2, "disagree": 0}, "on_each_pair's_order": {"agree": 0, "disagree": 0, "too_close_to_tell": 1}, "mean_difference": -21.1, "mean_absolute_difference_as_percent_of_the_mean_size": 16.1, "mean_absolute_difference_in_changes_between_members_as_percent_of_their_mean_size": null}}}]}